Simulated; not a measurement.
{"material": "amorphous Ti₀.₉Ta₀.₁O₁.₇₆N₀.₂ on 4H-SiC", "family": "amorphous insulators on GaN and silicon carbide", "design": {"channel": "4H-SiC", "host": "Ti", "guest": "Ta", "share": 0.1, "nitrogen": 0.1}, "what": "one cell of amorphous Ti₀.₉Ta₀.₁O₁.₇₆N₀.₂", "formula": "Ta4Ti32N8O62", "method": "Quenched from the melt with the learned potential PET-MAD, which also gave the vibrations, and relaxed with its cell in r²SCAN (our DFT code). The gap with vibrations is from one snapshot, so its difference from the gap at rest is noisy. A gap is at Γ. It passes over one filled level for every 20 anions, and up to as many empty ones that are spread over fewer than ten atoms. The number of empty levels that are passed over is 0 in r²SCAN, 0 in HSE06, and in dielectric-dependent PBE0 0 at rest and 1 in the snapshot. So those four gaps may not all end on the same level. With no empty level passed over in each, and the same filled ones, the gaps would be 2.96, 4.03, 4.22 and 3.77 eV. Our DFT code is version 0.2.0, and VASP is version 6.6.1, in our patched build r10. PET-MAD gives forces in two ways, as the gradient of its energy and by a quicker direct prediction, which needn't agree with it. This cell was quenched with the gradient, and the glasses in the method's own check against measurements with the direct forces. The optical permittivity is from r²SCAN in VASP.", "check_against_measurements": {"summary": "Barriers for holes were compared with 18 photoemission values from three groups, mostly of simple oxides on GaN. A change of insulator within one group's values was 0.63 eV off, against 1.03 eV for predicting no change, but among the metal oxides alone it was hardly better than predicting no change. Barriers for electrons failed the same check (1.6 eV off, no better than no change), and oxynitrides, the interface's own dipole and the other properties are unchecked.", "properties": {"barrier for holes": {"bar": "missed, with an error in a change of 0.63 eV, where 0.5 was allowed and predicting no change gives 1.03", "least_change_taken_as_resolved": "0.65 eV"}}, "failed": {"barrier for electrons": "an error in a change of 1.63 eV, against a bar of 0.50 and 1.60 for predicting no change"}}, "known_limit": "Against 12 measured cases on GaN and SiC, ten of this method's conduction edges were within about 0.8 eV, as often high as low. MgO's was about 3 eV too low, and that of an oxide of Al and Ti 1.5 eV too high. So a change in the barrier for electrons between insulators was no better than predicting none.", "caveats": ["By our own rule, a cell is partly crystallised if its cations' strongest Bragg peak is over half a perfect crystal's. Glassy ones have 0.15 to 0.4 of it, and some lie between.", "The hybrid's gaps of these glasses can miss those of real films by about 2 eV either way. Silica's is 9.9 eV against a measured 8.9 (Afanas'ev and Stesmans, 2000), and MgO's barriers on GaN are 2.3 eV for holes and 0.1 for electrons, against a measured 1.2 and 2.8 (Supardan and colleagues, 2019)."], "quench_ps": 14.4, "partly_crystallised": false, "density_g_cm3": 4.134, "optical_permittivity_zz": 5.366, "gap_ev": {"r2scan": 2.962, "hse06": 4.028, "dielectric_dependent_pbe0": 4.223, "dielectric_dependent_pbe0_with_vibrations": 3.846}, "cations": {"Ta": {"anions_around": 6.25, "median_bond_angstrom": 2.018}, "Ti": {"anions_around": 5.438, "median_bond_angstrom": 1.934}}, "largest_force_left_ev_angstrom": 0.019, "structure_from_learned_potential": {"lattice_angstrom": [[11.134, 0.0, 0.0], [0.0, 11.134, 0.0], [0.0, 0.0, 11.134]], "sites_fractional": [["Ti", 0.708, 0.6078, 0.4433], ["O", 0.2425, 0.8539, 0.9187], ["O", 0.5837, 0.4558, 0.7528], ["Ti", 0.8383, 0.8313, 0.4468], ["O", 0.9761, 0.8035, 0.545], ["O", 0.7579, 0.3187, 0.7165], ["O", 0.8802, 0.1922, 0.0533], ["Ti", 0.4162, 0.6342, 0.5174], ["O", 0.4594, 0.7192, 0.9554], ["O", 0.3943, 0.7642, 0.2225], ["O", 0.04, 0.9666, 0.7004], ["O", 0.2327, 0.866, 0.6624], ["O", 0.1211, 0.7764, 0.3621], ["O", 0.6941, 0.7812, 0.0431], ["Ti", 0.0935, 0.931, 0.2363], ["Ta", 0.5895, 0.096, 0.6157], ["Ti", 0.0515, 0.5366, 0.7774], ["O", 0.7994, 0.1865, 0.3026], ["Ti", 0.3187, 0.0031, 0.9257], ["Ti", 0.2011, 0.1776, 0.4195], ["O", 0.3653, 0.007, 0.763], ["Ti", 0.7367, 0.4808, 0.8074], ["Ti", 0.4832, 0.2765, 0.28], ["O", 0.7193, 0.0968, 0.7381], ["O", 0.3791, 0.929, 0.0757], ["O", 0.027, 0.7159, 0.8146], ["O", 0.9315, 0.8984, 0.2821], ["Ti", 0.2428, 0.2481, 0.9275], ["N", 0.6435, 0.3169, 0.194], ["O", 0.0596, 0.3889, 0.6647], ["O", 0.8817, 0.5117, 0.7202], ["O", 0.4846, 0.7282, 0.6498], ["Ti", 0.0269, 0.0872, 0.9796], ["Ti", 0.0468, 0.7734, 0.9867], ["O", 0.9274, 0.1805, 0.6153], ["Ti", 0.7363, 0.1619, 0.1311], ["O", 0.3612, 0.8035, 0.4868], ["N", 0.0455, 0.4839, 0.9348], ["O", 0.3296, 0.591, 0.1131], ["Ti", 0.8866, 0.1478, 0.4461], ["Ta", 0.8052, 0.8405, 0.1642], ["O", 0.1101, 0.643, 0.6057], ["Ta", 0.4425, 0.5879, 0.254], ["Ti", 0.9528, 0.3657, 0.0168], ["Ti", 0.8768, 0.0191, 0.6961], ["Ti", 0.7732, 0.2018, 0.864], ["O", 0.8562, 0.9912, 0.5119], ["Ti", 0.6699, 0.7884, 0.6948], ["N", 0.1706, 0.08, 0.8726], ["O", 0.6627, 0.1756, 0.9774], ["Ti", 0.7137, 0.3308, 0.3675], ["Ti", 0.3653, 0.0705, 0.1741], ["Ti", 0.7084, 0.464, 0.1459], ["O", 0.687, 0.4826, 0.5434], ["Ti", 0.8959, 0.3474, 0.6267], ["O", 0.2509, 0.9624, 0.2999], ["O", 0.6916, 0.512, 0.9734], ["O", 0.9127, 0.1091, 0.8446], ["O", 0.7521, 0.9985, 0.1396], ["O", 0.5747, 0.9269, 0.7042], ["O", 0.9253, 0.7347, 0.0877], ["O", 0.3989, 0.4707, 0.5857], ["O", 0.4649, 0.0065, 0.5335], ["N", 0.5554, 0.3142, 0.421], ["N", 0.2993, 0.6077, 0.3781], ["O", 0.5139, 0.1166, 0.212], ["O", 0.8803, 0.6561, 0.4124], ["O", 0.0909, 0.2577, 0.9988], ["O", 0.395, 0.4219, 0.2612], ["Ti", 0.1975, 0.0319, 0.7052], ["O", 0.8324, 0.3597, 0.9047], ["O", 0.3001, 0.3965, 0.9704], ["O", 0.8084, 0.8781, 0.7327], ["O", 0.1543, 0.4394, 0.1851], ["O", 0.1524, 0.8187, 0.1318], ["O", 0.5796, 0.5892, 0.1457], ["O", 0.6834, 0.6649, 0.812], ["O", 0.2203, 0.5136, 0.756], ["O", 0.7315, 0.495, 0.3116], ["O", 0.084, 0.0548, 0.1361], ["O", 0.0711, 0.5096, 0.3977], ["O", 0.1827, 0.6606, 0.982], ["O", 0.0442, 0.1387, 0.3865], ["O", 0.2186, 0.3375, 0.4657], ["Ti", 0.211, 0.4599, 0.3391], ["Ti", 0.2329, 0.3914, 0.6562], ["O", 0.7315, 0.785, 0.3009], ["N", 0.3372, 0.148, 0.0263], ["O", 0.9945, 0.9241, 0.9656], ["N", 0.5362, 0.6202, 0.4064], ["Ti", 0.1984, 0.4985, 0.0374], ["O", 0.2665, 0.2723, 0.7557], ["Ti", 0.547, 0.3942, 0.6057], ["Ti", 0.2845, 0.7951, 0.3475], ["Ti", 0.6146, 0.6648, 0.9719], ["Ta", 0.3202, 0.759, 0.0455], ["N", 0.7164, 0.7596, 0.5378], ["O", 0.8711, 0.4369, 0.1354], ["O", 0.2238, 0.1087, 0.5626], ["O", 0.863, 0.3301, 0.4665], ["Ti", 0.0788, 0.7935, 0.6754], ["O", 0.3168, 0.1912, 0.2975], ["O", 0.5129, 0.2388, 0.6564], ["Ti", 0.0402, 0.6602, 0.4524], ["Ti", 0.4164, 0.8857, 0.6352], ["O", 0.6948, 0.1439, 0.5021]]}, "structure_after_r2scan": {"lattice_angstrom": [[10.978, -0.399, 0.352], [-0.399, 11.342, 0.126], [0.352, 0.126, 10.865]], "sites_fractional": [["Ti", 0.7054, 0.6152, 0.4381], ["O", 0.3253, 0.8431, 0.8731], ["O", 0.5762, 0.4468, 0.7603], ["Ti", 0.8449, 0.8382, 0.4424], ["O", 0.9851, 0.8181, 0.5328], ["O", 0.7476, 0.3148, 0.7196], ["O", 0.869, 0.1875, 0.0536], ["Ti", 0.4091, 0.6275, 0.5226], ["O", 0.4905, 0.7213, 0.956], ["O", 0.4039, 0.7659, 0.2168], ["O", 0.0333, 0.9787, 0.6979], ["O", 0.2216, 0.8842, 0.6697], ["O", 0.1275, 0.7653, 0.3385], ["O", 0.724, 0.7892, 0.0238], ["Ti", 0.1074, 0.9262, 0.2256], ["Ta", 0.5743, 0.087, 0.6393], ["Ti", 0.0553, 0.5368, 0.7655], ["O", 0.7852, 0.1968, 0.3056], ["Ti", 0.3248, 0.008, 0.9189], ["Ti", 0.1904, 0.1872, 0.4104], ["O", 0.3689, 0.0398, 0.7531], ["Ti", 0.7344, 0.4722, 0.8035], ["Ti", 0.4822, 0.2861, 0.2797], ["O", 0.7105, 0.09, 0.755], ["O", 0.3882, 0.9356, 0.0678], ["O", 0.0175, 0.7287, 0.828], ["O", 0.942, 0.8965, 0.283], ["Ti", 0.2479, 0.2484, 0.9285], ["N", 0.6443, 0.3273, 0.1942], ["O", 0.0572, 0.3868, 0.6686], ["O", 0.884, 0.5096, 0.7098], ["O", 0.475, 0.7182, 0.6558], ["Ti", 0.0185, 0.0812, 0.9944], ["Ti", 0.0395, 0.7637, 0.9986], ["O", 0.9161, 0.1829, 0.6164], ["Ti", 0.7125, 0.1522, 0.1506], ["O", 0.3486, 0.7908, 0.5007], ["N", 0.0558, 0.4821, 0.9279], ["O", 0.3396, 0.5962, 0.1017], ["Ti", 0.8698, 0.152, 0.448], ["Ta", 0.8172, 0.8482, 0.1546], ["O", 0.0962, 0.6587, 0.6161], ["Ta", 0.4466, 0.5924, 0.247], ["Ti", 0.9553, 0.3563, 0.0136], ["Ti", 0.8665, 0.0205, 0.7024], ["Ti", 0.7741, 0.1935, 0.879], ["O", 0.8507, 0.9919, 0.5079], ["Ti", 0.6563, 0.7814, 0.6971], ["N", 0.1654, 0.0581, 0.8873], ["O", 0.6518, 0.1685, 0.9911], ["Ti", 0.7133, 0.3452, 0.3695], ["Ti", 0.3758, 0.0718, 0.1673], ["Ti", 0.7229, 0.4698, 0.1413], ["O", 0.6827, 0.4805, 0.5359], ["Ti", 0.8916, 0.3461, 0.6263], ["O", 0.2622, 0.9558, 0.2918], ["O", 0.7081, 0.5122, 0.9696], ["O", 0.9084, 0.094, 0.8548], ["O", 0.7453, 0.9949, 0.1614], ["O", 0.5601, 0.9152, 0.7243], ["O", 0.9273, 0.7046, 0.1057], ["O", 0.3986, 0.4586, 0.5821], ["O", 0.4659, 0.9875, 0.5438], ["N", 0.5508, 0.3117, 0.4235], ["N", 0.2956, 0.6058, 0.3791], ["O", 0.5267, 0.1231, 0.2112], ["O", 0.8819, 0.6614, 0.4154], ["O", 0.0892, 0.249, 0.9957], ["O", 0.3975, 0.4274, 0.2605], ["Ti", 0.1974, 0.0471, 0.7052], ["O", 0.8377, 0.3534, 0.9015], ["O", 0.2992, 0.3981, 0.9607], ["O", 0.7997, 0.8748, 0.7335], ["O", 0.149, 0.4448, 0.1821], ["O", 0.1676, 0.8394, 0.0974], ["O", 0.5951, 0.5943, 0.1424], ["O", 0.6888, 0.6536, 0.7999], ["O", 0.2253, 0.5177, 0.7324], ["O", 0.7374, 0.5062, 0.3068], ["O", 0.097, 0.0624, 0.1438], ["O", 0.059, 0.5106, 0.4151], ["O", 0.1876, 0.6699, 0.9798], ["O", 0.032, 0.1528, 0.3813], ["O", 0.2112, 0.3429, 0.4619], ["Ti", 0.1969, 0.4677, 0.3409], ["Ti", 0.2299, 0.3851, 0.6486], ["O", 0.7406, 0.777, 0.2978], ["N", 0.3502, 0.1508, 0.0176], ["O", 0.961, 0.914, 0.0228], ["N", 0.5321, 0.6251, 0.4028], ["Ti", 0.2034, 0.5054, 0.0304], ["O", 0.2478, 0.2606, 0.752], ["Ti", 0.5419, 0.3861, 0.6115], ["Ti", 0.2941, 0.7928, 0.349], ["Ti", 0.6369, 0.6653, 0.9703], ["Ta", 0.3377, 0.7646, 0.0288], ["N", 0.7109, 0.7581, 0.5379], ["O", 0.8818, 0.4298, 0.1366], ["O", 0.2205, 0.1156, 0.5494], ["O", 0.8579, 0.3321, 0.4658], ["Ti", 0.062, 0.8102, 0.68], ["O", 0.3167, 0.19, 0.2866], ["O", 0.5052, 0.2319, 0.6659], ["Ti", 0.0378, 0.6646, 0.4554], ["Ti", 0.4046, 0.8708, 0.6546], ["O", 0.6866, 0.1342, 0.5176]]}, "run_times": ["r²SCAN and HSE06 on the channel's crystal in our DFT code (8 atoms): 8 s on 16 vCPUs (Intel Xeon).", "melt and quench of the insulator on the channel with PET-MAD, 10 runs (277 atoms): 1,419 to 4,903 s each on 16 vCPUs (AMD EPYC).", "r²SCAN relaxation of the stack in our DFT code, 10 runs (373 atoms): 224 to 1,053 s each on 16 vCPUs (AMD EPYC, Intel Xeon).", "melt, quench and vibrations of the glass with PET-MAD, on its energy's gradient, 6 runs (106 atoms): 3,143 to 3,924 s each on 4 vCPUs (AMD EPYC).", "r²SCAN relaxation of the glass in our DFT code, 6 runs (106 atoms): 143 to 708 s each on 16 vCPUs (AMD EPYC, Intel Xeon).", "levels of the glass in our DFT code, once with HSE06 and twice with dielectric-dependent PBE0, 6 runs (106 atoms): 337 to 594 s each on 16 vCPUs (AMD EPYC)."]}